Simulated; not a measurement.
{"formula": "Cs4FeO3", "space_group": "P-1", "property": "altermagnetism and spin splitting", "method": {"name": "r²SCAN+U+rVV10 (U = 2.5 eV on Fe)", "program": "dft", "known_error": "Its classing of a given order agreed with a second analysis for all 137 antiferromagnets in our tests, so it is as sure as the calculated order and structure."}, "notes": ["The remaining notes are on the crystal's structure and ground state.", "In our tests on oxides, the gap in r²SCAN with a U missed measured ones by 0.5 eV on average, and was about as often too wide as too narrow.", "r²SCAN+U+rVV10 can choose the wrong magnetic order, or give one to a crystal that really has none."], "structure": {"cell": {"a": 7.01, "b": 7.041, "c": 9.848, "alpha": 80.99, "beta": 71.12, "gamma": 64.21}, "sites": [["Cs", "2i", 0.0193, 0.2579, 0.4069], ["Cs", "2i", 0.207, 0.2025, 0.0099], ["Cs", "2i", 0.2661, 0.6498, 0.1477], ["Cs", "2i", 0.4442, 0.2134, 0.6191], ["Fe", "2i", 0.3136, 0.7965, 0.7638], ["O", "2i", 0.1309, 0.0193, 0.6666], ["O", "2i", 0.2664, 0.551, 0.8271], ["O", "2i", 0.4471, 0.1769, 0.206]], "relaxed_in": "r²SCAN+U+rVV10 (U = 2.5 eV on Fe)", "starting_structure": "a calculated one from the Materials Project"}, "values": {"is_altermagnet": false, "largest_spin_moment_within_a_sphere_μB": 3.21}, "ground_state": {"method": "r²SCAN+U+rVV10", "program": "dft", "energy_above_hull_meV_per_atom": 0, "magnetic_order": "antiferromagnetic"}, "notes_on_the_results": {"notes": ["In the calculated order, spins are opposed in all of the Fe–Fe pairs at 5.40 Å and in all at 5.92 Å. The real crystal's pattern can be another.", "It isn't an altermagnet, since a translation takes one spin's atoms to the other's, which makes the two spins' bands the same at every k-point. None of the orders that were searched is one."]}}